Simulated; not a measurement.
{"formula": "LaN", "space_group": "Fm-3m", "property": "effective masses", "method": {"name": "r²SCAN without spin–orbit coupling or phonons, as the bare bands' conductivity masses, averaged over each edge's carriers at 300 K", "program": "The DFT code and BoltzTraP2 26.3.1"}, "notes": ["The distance to the next band is the least at one k-point, among the states within 0.1 eV of the edge."], "caution": "Some of these results are doubtful; see the notes after them.", "structure": {"cell": {"a": 5.305}, "sites": [["La", "4a", 0, 0, 0], ["N", "4b", 0.5, 0.5, 0.5]], "relaxed_in": "r²SCAN", "starting_structure": "a measured one from the Crystallography Open Database"}, "values": {"electron_mass_mₑ": 0.26, "electron_density_of_states_mass_mₑ": 0.7, "effective_density_of_conduction_states_at_300_K_per_cm3": 1.5e+19, "conduction_bottom_at": "X", "distance_to_the_next_conduction_band_eV": 3.8, "hole_mass_mₑ": 0.68, "hole_density_of_states_mass_mₑ": 2.2, "effective_density_of_valence_states_at_300_K_per_cm3": 8e+19, "valence_top_at": "X", "distance_to_the_next_valence_band_eV": 0.11}, "ground_state": {"method": "r²SCAN", "program": "dft", "energy_above_hull_meV_per_atom": 0, "magnetic_order": "none"}, "notes_on_the_results": {"notes": ["The gap of these bands, 0.20 eV, is well under HSE06's with spin–orbit coupling, 0.65, so a light band's mass is probably too light.", "The remaining notes are on the crystal's structure and ground state.", "Learned potentials relaxed some other structures of this formula and put them higher, and DFT didn't calculate them, so one may still be lower.", "In r²SCAN, a gap as narrow as this crystal's is often half the real one, or less."], "on_the_method": {"known_error": "These bands' gap is far from HSE06's, which our tests don't cover, and a light band's mass can then be off by a factor of two or more."}}, "run_times": {"this_property": ["r²SCAN single point with band energies, 6 runs (2 atoms, 8×8×8 k-mesh): from 1 s (bands at 56 k-points) to 2 s (bands at 320 k-points) on 4 vCPUs (AMD EPYC), summing to 10 s.", "BoltzTraP2, band interpolation and Boltzmann transport (2 atoms, 4 bands, 634 irreducible k-points): 66 s on 4 vCPUs (AMD EPYC).", "Together these used 5.1 vCPU-minutes."]}}